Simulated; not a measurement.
{"formula": "KCrP2Se2S5", "space_group": "C2", "property": "magnetic ground state among collinear orders", "method": {"name": "r²SCAN+rVV10", "program": "dft", "known_error": "On insulators without a U in our tests, it told rightly whether a magnet has a net moment or is an antiferromagnet in 124 of 135, missed measured ordered moments by 0.4 μB on average, and gave an order to 9 of 22 that really have none. Its competing phases and elements may have used any of our builds. Put on one zero, their energies agreed within 0.13 meV per atom in nine of ten, but about one magnetic run in fifty ended in another state."}, "notes": ["The moments are spins alone, and a site's is that within a sphere whose radius is about 0.4 of its atom's shortest bond.", "Without a U, the gap in r²SCAN+rVV10 of a compound with moments on an open d shell can be several times too narrow."], "caution": "Some of these results are doubtful; see the notes after them.", "structure": {"cell": {"a": 8.67, "b": 9.684, "c": 6.372, "beta": 100.77}, "sites": [["K", "2a", 0, 0, 0], ["Cr", "2b", 0, 0.4454, 0.5], ["P", "4c", 0.2027, 0.7879, 0.5789], ["Se", "4c", 0.1894, 0.2675, 0.7024], ["S", "2b", 0, 0.9179, 0.5], ["S", "4c", 0.1532, 0.4162, 0.2241], ["S", "4c", 0.1534, 0.6164, 0.7331]], "relaxed_in": "r²SCAN+rVV10", "starting_structure": "a calculated one from the Open Quantum Materials Database"}, "values": {"magnetic_order": "antiferromagnetic", "kind_of_order_is_decided_in_this_method": true, "net_moment_μB_per_formula_unit": 0.0, "site_moments_μB": {"Cr": [2.74, -2.74]}, "list_of_orders": [{"order": "the ground state's order (spins opposed in none of the Cr–Cr pairs at 6.37 Å and all at 6.50 Å)", "energy_meV_per_magnetic_atom": -6.2}, {"order": "spins opposed in all of the Cr–Cr pairs at 6.37 Å and all at 6.50 Å", "energy_meV_per_magnetic_atom": -5.6}, {"order": "spins opposed in none of the Cr–Cr pairs at 6.37 Å and half at 6.50 Å", "energy_meV_per_magnetic_atom": -4.2}, {"order": "spins opposed in all of the Cr–Cr pairs at 6.37 Å and half at 6.50 Å", "energy_meV_per_magnetic_atom": -3.6}, {"order": "parallel spins", "energy_meV_per_magnetic_atom": 0}]}, "ground_state": {"method": "r²SCAN+rVV10", "program": "dft", "energy_above_hull_meV_per_atom": 2}, "notes_on_the_results": {"notes": ["By their coarse meshes of k-points, the list's energies can be several meV off.", "Spins are parallel out to 6.37 Å, and opposed in all of the Cr–Cr pairs at 6.50 Å and in all at 8.52 Å. The spins form alternating (010) layers, 4.8 Å apart. With its spins parallel, the net moment is 3.00 μB per formula unit, which counts the spin outside the spheres too.", "This is the lowest state found from seven collinear starts. The list's distances and energies, per Cr, are from rougher runs with fewer k-points, on the structure relaxed from parallel spins. With the full k-points, and relaxed only where that promised a gain, this state lies 6.2 meV per Cr below parallel spins. Relaxing this order promised next to no gain, so its structure is the one to which the parallel start relaxed. The list leaves out further states, from +0.5 up."]}}